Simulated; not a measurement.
{"formula": "Ca4Sb2S", "space_group": "I-42d", "property": "Seebeck coefficient against doping and temperature", "of": {"carriers": "holes"}, "method": {"name": "Boltzmann equation at a constant relaxation time, on r²SCAN's bands with spin–orbit coupling and without rVV10", "program": "The DFT code and BoltzTraP2 26.3.1", "known_error": "In our only tests with gaps over 1 eV in r²SCAN, on three oxides and TiCoSb, whose gaps reach 2.2 eV, it fell short of all 14 measured coefficients, typically by a third."}, "notes": ["BoltzTraP2 interpolated the bands from 99 k-points that symmetry leaves distinct, and misses further points near the edges by about 4 meV.", "Each mass is that of one parabolic band with as many holes and the same conductivity or Seebeck coefficient.", "The values without an axis are for grains of all orientations side by side.", "While one sign of carrier conducts, the coefficient depends on how the relaxation time changes with energy, and not on its length. The second set of values has scattering in proportion to the density of states, which in doped crystals missed measurements by more, nearly always falling short, and sometimes had the wrong sign.", "Doping only moves the Fermi level in the static crystal's bands, which is crude at 10²¹ per cm³. Phonon drag and polarons are left out, and whether the crystal can be so doped or so heated isn't calculated.", "The remaining notes are on the crystal's structure and ground state.", "The gap in r²SCAN+rVV10 is typically 20 to 30% too narrow, by our tests.", "With spin–orbit coupling a gap in r²SCAN+rVV10 is usually too narrow, so it needn't be nearer the real one than the gap without."], "values": {"net_doping_per_cm3": [1e+18, 1e+19, 1e+20, 1e+21], "seebeck_coefficient_microvolt_per_K": {"300 K": [381, 197, 81, 30], "600 K": [506, 313, 156, 56], "900 K": [587, 392, 214, 81]}, "seebeck_coefficient_with_scattering_by_density_of_states_microvolt_per_K": {"300 K": [308, 128, 20, -13], "600 K": [412, 219, 63, -17], "900 K": [483, 287, 110, -7]}, "seebeck_coefficient_by_axis_microvolt_per_K": {"a": {"300 K": [377, 193, 77, 31], "600 K": [500, 307, 151, 58], "900 K": [582, 387, 210, 82]}, "c": {"300 K": [394, 211, 92, 28], "600 K": [524, 331, 170, 53], "900 K": [600, 407, 225, 78]}}, "conductivity_over_relaxation_time_1e18_per_ohm_m_s": {"300 K": [0.062, 0.58, 4.3, 25], "600 K": [0.047, 0.46, 3.8, 22], "900 K": [0.036, 0.36, 3.2, 19]}, "conductivity_over_relaxation_time_by_axis_1e18_per_ohm_m_s": {"a": {"300 K": [0.073, 0.68, 4.8, 26], "600 K": [0.053, 0.52, 4.2, 23], "900 K": [0.04, 0.39, 3.4, 20]}, "c": {"300 K": [0.04, 0.39, 3.4, 23], "600 K": [0.035, 0.34, 3.1, 20], "900 K": [0.029, 0.28, 2.6, 17]}}, "undoped_seebeck_coefficient_microvolt_per_K": {"900 K": 409}, "undoped_seebeck_coefficient_with_scattering_by_density_of_states_microvolt_per_K": {"900 K": 706}, "undoped_seebeck_coefficient_by_axis_microvolt_per_K": {"a": {"900 K": 636}, "c": {"900 K": 17}}, "undoped_conductivity_over_relaxation_time_1e18_per_ohm_m_s": {"900 K": 0.0019}, "undoped_conductivity_over_relaxation_time_by_axis_1e18_per_ohm_m_s": {"a": {"900 K": 0.0018}, "c": {"900 K": 0.0021}}, "undoped_carriers_of_each_sign_per_cm3": {"900 K": 4e+16}, "fermi_level_below_the_valence_band_top_eV": {"300 K": [-0.05, 0.02, 0.14, 0.38], "600 K": [-0.17, -0.04, 0.11, 0.36], "900 K": [-0.32, -0.14, 0.05, 0.32]}, "conductivity_mass_in_electron_masses": {"300 K": [0.46, 0.48, 0.66, 1.1], "600 K": [0.6, 0.61, 0.73, 1.3], "900 K": [0.78, 0.79, 0.89, 1.5]}, "seebeck_mass_in_electron_masses": {"300 K": [0.42, 0.44, 0.61, 1.0], "600 K": [0.55, 0.57, 0.7, 0.95], "900 K": [0.7, 0.7, 0.78, 0.94]}, "highest_power_factor_over_relaxation_time_1e10_W_per_m_K2_s": {"300 K": 3.4, "600 K": 11, "900 K": 17}, "doping_at_that_power_factor_per_cm3": {"300 K": 3e+20, "600 K": 3e+20, "900 K": 3e+20}, "seebeck_coefficient_at_that_power_factor_microvolt_per_K": {"300 K": 55, "600 K": 105, "900 K": 143}, "with_a_coefficient_of_at_least_100_microvolt_per_K": {"highest_power_factor_over_relaxation_time_1e10_W_per_m_K2_s": {"300 K": 2.7}, "doping_at_that_power_factor_per_cm3": {"300 K": 5e+19}, "seebeck_coefficient_at_that_power_factor_microvolt_per_K": {"300 K": 101}}, "gap_of_these_bands_eV": 1.34}, "structure": {"cell": {"a": 9.103, "c": 9.419}, "sites": [["Ca", "16e", 0.071, 0.1903, 0.3041], ["Sb", "8d", 0.3724, 0.25, 0.125], ["S", "4a", 0, 0, 0]], "relaxed_in": "r²SCAN+rVV10", "starting_structure": "a calculated one from the Materials Project"}, "ground_state": {"method": "r²SCAN+rVV10", "program": "dft", "energy_above_hull_meV_per_atom": 68, "magnetic_order": "none"}, "notes_on_the_results": {"notes": ["The bands have a gap of 1.34 eV, against a gap of 1.50 eV without spin–orbit coupling.", "Within 0.3 eV of their top, the valence bands have maxima at Γ (one valley) and at Γ (one valley, 0.19 eV lower).", "The undoped values hang on the gap, and the coefficient above all on the assumption that electrons and holes have the same relaxation time. At 900 K they hold only for a perfect crystal, since a real one's defects can outnumber so few carriers. At 300 and 600 K the gap is too wide for the sums to give them.", "The highest power factor is sought among the dopings of 10¹⁷ to 10²¹ per cm³ that give the coefficient the carriers' own sign, and leave the Fermi level within 0.5 eV of the gap. At 300 K its coefficient is under 100 μV/K in size, so the carriers' own conduction of heat would leave a poor thermoelectric."]}, "run_times": {"this_property": ["r²SCAN single point, 2 runs (14 atoms): 9 s (3×3×3 k-mesh) and 13 s (5×5×5 k-mesh) on 4 vCPUs (AMD EPYC).", "r²SCAN single point with band energies, 2 runs (14 atoms, 3×3×3 k-mesh): 13 s (bands at 3 k-points) and 32 s (bands at 37 k-points) on 4 vCPUs (AMD EPYC).", "r²SCAN+SOC single point with band energies, 3 runs (14 atoms, 3×3×3 k-mesh): from 17 s (bands at 18 k-points) to 78 s (bands at 74 k-points) on 16 vCPUs, summing to 2.8 min.", "BoltzTraP2, band interpolation and Boltzmann transport (14 atoms, 24 bands, 99 irreducible k-points): 4 s on 4 vCPUs (AMD EPYC).", "BoltzTraP2, band interpolation and search for valleys (14 atoms, 24 bands, 99 irreducible k-points): 2 s on 4 vCPUs (AMD EPYC).", "Together these used 50 vCPU-minutes."]}}